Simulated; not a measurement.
{"series": "N between two crystals of Mo(110)", "what_changes": "its amount", "about": "These values are gathered from the members' own records, and the series may have further members that aren't given here. A pair of members is compared in the methods that have both. The methods disagree on it if two put it in opposite orders, each by more than any stated margin, and it's otherwise too close to tell if one is within that margin. Signs are counted likewise. A percentage is null where the mean size is within the margin. Agreement between methods doesn't show that they're right.", "quantities": [{"quantity": "the specific resistance at 300 K, in fΩ m²", "methods_and_checks": ["Landauer transmission at zero bias between perfect leads, by plane-wave DFT, with every method on one structure. The value is 1/G − (1/G₁ + 1/G₂)/2, where G₁ and G₂ are the ballistic conductances of the two leads alone. A join with foreign atoms is in the lowest form that was found with the conductors' faces free to rearrange, and not as a process would leave it. Leads of one conductor are aligned or twinned, so their clean join has no ordinary grain boundary and little or no resistance, whereas two conductors' has its own. Its values can differ twofold between nearly tied forms, or between repeats. This method missed its lab check. On sharp joins of 27 pairs of elemental metals, the main method differed from the resistances measured in cold, mostly sputtered multilayers by a factor of 1.8 on average, with 16 too high, and several off by over threefold. A magnet counted by a quarter of the sum of its two spins' resistances. Without the 4 pairs that mix most in those samples the mean factor was 1.6. Where two pairs' measurements differ by over 75%, it ordered them rightly 83% of the time. Through a layer of h-BN it was many orders of magnitude under the one measurement, whose transferred sheet may not have been in clean contact. We found no usable measurement for a conducting liner, a residue or a compound's join."], "members": [{"member": "about 3 N atoms per nm²", "note": "It has 3.6 per nm². From the bottom up, the repeat's layers of atoms around the N are 8 Mo / 8 Mo / 2 N / 8 Mo / 8 Mo, with 2.2, 1.2, 1.2 and 2.2 Å between their mean heights. The plane there that the fewest bonds between the leads' atoms cross has 85% as many as in the lower crystal, counting a bond as fading from 2.81 to 3.14 Å. Other forms, in r²SCAN: 0.451 (0.02 J/m² higher) and 0.568 (0.04 J/m² higher).", "r²SCAN": 0.458, "PBEsol": 0.43, "LAK": 0.494}, {"member": "about 7.5 N atoms per nm²", "note": "It has 7.1 per nm². From the bottom up, the repeat's layers of atoms around the N are 8 Mo / 8 Mo / 4 N / 8 Mo / 8 Mo, with 2.2, 1.3, 1.3 and 2.2 Å between their mean heights. The plane there that the fewest bonds between the leads' atoms cross has 44% as many as in the lower crystal, counting a bond as fading from 2.81 to 3.14 Å. Other forms, in r²SCAN: 0.877 (0.03 J/m² higher) and 0.996 (0.04 J/m² higher)."}, {"member": "about 12 N atoms per nm²", "note": "It has 12.5 per nm². From the bottom up, the repeat's layers of atoms around the N are 8 Mo / 8 Mo / 7 N / 8 Mo / 8 Mo, with 2.2, 1.4, 1.4 and 2.2 Å between their mean heights. The plane there that the fewest bonds between the leads' atoms cross has 45% as many as in the lower crystal, counting a bond as fading from 2.81 to 3.14 Å. Other forms, in r²SCAN: 1.45 (0.02 J/m² higher) and 1.39 (0.03 J/m² higher).", "r²SCAN": 1.26, "PBEsol": 1.18, "LAK": 1.35}]}, {"quantity": "the least work of separation that was found, with the foreign atoms free to take either face, in J/m²", "methods_and_checks": ["Plane-wave DFT, at 0 K, with the other methods as single points. A join with foreign atoms is in the lowest form that was found with the conductors' faces free to rearrange, and not as a process would leave it. Leads of one conductor are aligned or twinned, so their clean join has no ordinary grain boundary and little or no resistance, whereas two conductors' has its own. Its values can differ twofold between nearly tied forms, or between repeats. The work of separation is the least that was found for a cut at the join, with the foreign atoms free to take any place on either face, so a fast crack may need more. The leads' atoms only relax after each such move, though that can rebuild a face. None comes from or goes to the bulk on parting, so the faces keep any vacancies of the join. Works of adhesion missed our lab check, on 12 similar pairs, nearly all with Cu. Clean cells at 0 K differed from the measurements, most of which were made hot, by 99% of their size on average (10 too high)."], "members": [{"member": "about 3 N atoms per nm²", "note": "It has 3.6 per nm². From the bottom up, the repeat's layers of atoms around the N are 8 Mo / 8 Mo / 2 N / 8 Mo / 8 Mo, with 2.2, 1.2, 1.2 and 2.2 Å between their mean heights. The plane there that the fewest bonds between the leads' atoms cross has 85% as many as in the lower crystal, counting a bond as fading from 2.81 to 3.14 Å.", "r²SCAN": 4.88, "PBEsol": 5.15, "RPBE": 4.12}, {"member": "about 7.5 N atoms per nm²", "note": "It has 7.1 per nm². From the bottom up, the repeat's layers of atoms around the N are 8 Mo / 8 Mo / 4 N / 8 Mo / 8 Mo, with 2.2, 1.3, 1.3 and 2.2 Å between their mean heights. The plane there that the fewest bonds between the leads' atoms cross has 44% as many as in the lower crystal, counting a bond as fading from 2.81 to 3.14 Å.", "r²SCAN": 4.11, "PBEsol": 4.41, "RPBE": 3.3}, {"member": "about 12 N atoms per nm²", "note": "It has 12.5 per nm². From the bottom up, the repeat's layers of atoms around the N are 8 Mo / 8 Mo / 7 N / 8 Mo / 8 Mo, with 2.2, 1.4, 1.4 and 2.2 Å between their mean heights. The plane there that the fewest bonds between the leads' atoms cross has 45% as many as in the lower crystal, counting a bond as fading from 2.81 to 3.14 Å.", "r²SCAN": 3.22, "PBEsol": 3.61, "RPBE": 2.29}], "agreement": {"margin": 0.05, "all methods": {"on_each_member's_sign": {"agree": 3, "disagree": 0}, "on_each_pair's_order": {"agree": 3, "disagree": 0}}, "PBEsol against r²SCAN": {"on_each_member's_sign": {"agree": 3, "disagree": 0}, "on_each_pair's_order": {"agree": 3, "disagree": 0}, "mean_difference": 0.32, "mean_absolute_difference_as_percent_of_the_mean_size": 7.9, "mean_absolute_difference_in_changes_between_members_as_percent_of_their_mean_size": 7.2}, "RPBE against r²SCAN": {"on_each_member's_sign": {"agree": 3, "disagree": 0}, "on_each_pair's_order": {"agree": 3, "disagree": 0}, "mean_difference": -0.833, "mean_absolute_difference_as_percent_of_the_mean_size": 20.5, "mean_absolute_difference_in_changes_between_members_as_percent_of_their_mean_size": 10.2}}}]}